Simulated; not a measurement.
{"formula": "C7H11NNiO8", "space_group": "P-1", "property": "band gap", "method": {"name": "HSE06, without phonons or spin–orbit coupling", "program": "dft", "known_error": "In our tests on 44 magnetic insulators of 3d metals, HSE06 missed the measured gap, mostly an edge of absorption, by 0.7 eV on average, and was usually too wide."}, "notes": ["The least direct gap is taken within one spin.", "Excitations within a partly filled d shell can absorb light far below this gap.", "Coordinates of k are in the reciprocal axes of the conventional cell.", "The remaining notes are on the crystal's structure and ground state.", "r²SCAN+U+rVV10 can choose the wrong magnetic order, or give one to a crystal that really has none."], "caution": "The crystal's structure or ground state is in some doubt; see the notes after the results.", "structure": {"cell": {"a": 5.2, "b": 7.951, "c": 12.726, "alpha": 100.19, "beta": 94.93, "gamma": 104.5}, "sites": [["N", "2i", 0.0109, 0.2454, 0.0863], ["H", "2i", 0.1054, 0.1433, 0.4376], ["H", "2i", 0.1847, 0.1348, 0.8365], ["H", "2i", 0.1829, 0.0392, 0.6447], ["H", "2i", 0.2549, 0.4094, 0.8796], ["H", "2i", 0.3229, 0.6004, 0.6242], ["H", "2i", 0.2993, 0.7001, 1.0011], ["H", "2i", 0.3285, 0.2941, 0.5107], ["H", "2i", 0.3145, 0.8854, 0.6636], ["H", "2i", 0.207, 0.5602, 0.5039], ["H", "2i", 0.393, 0.4993, 0.3136], ["H", "2i", 0.4102, 0.0597, 0.8887], ["Ni", "1a", 0, 0, 0], ["Ni", "1f", 0.5, 0, 0.5], ["C", "2i", 0.0736, 0.5671, 0.2271], ["C", "2i", 0.1053, 0.7403, 0.3051], ["C", "2i", 0.1218, 0.4893, 0.8627], ["C", "2i", 0.1468, 0.6509, 0.9311], ["C", "2i", 0.2016, 0.2994, 0.1725], ["C", "2i", 0.2389, 0.4588, 0.2445], ["C", "2i", 0.3753, 0.177, 0.1848], ["O", "2i", 0.0481, 0.1677, 0.7179], ["O", "2i", 0.2391, 0.5031, 0.563], ["O", "2i", 0.2714, 0.1211, 0.9053], ["O", "2i", 0.2395, 0.9368, 0.6066], ["O", "2i", 0.2989, 0.1797, 0.4615], ["O", "2i", 0.2812, 0.7774, 0.3857], ["O", "2i", 0.3174, 0.0311, 0.1161], ["O", "2i", 0.4315, 0.7738, 0.7418]], "relaxed_in": "r²SCAN+U+rVV10 (U = 2.4 eV on Ni)", "starting_structure": "a measured one from the Crystallography Open Database"}, "values": {"band_gap_eV": 3.81, "gap_type": "indirect", "valence_top_at": "zone-boundary point k = (0.5, 0, −0.5)", "conduction_bottom_at": "zone-boundary point k = (−0.5, 0.5, 0.5)", "least_direct_gap_eV": 3.84, "least_direct_gap_at": "zone-boundary point k = (−0.5, 0.5, 0.5)", "sizes_of_the_largest_moments_within_atomic_spheres_μB": {"Ni": 1.75}}, "ground_state": {"method": "r²SCAN+U+rVV10", "program": "dft", "energy_above_hull_meV_per_atom": 109, "band_gap_eV": 2.66, "magnetic_order": "ferromagnetic", "kind_of_order_is_decided_in_this_method": false}, "notes_on_the_results": {"notes": ["Both edges belong to the majority spin.", "The remaining notes are on the crystal's structure and ground state.", "Its volume ends 7% smaller than in the measured structure from which it began. The calculation leaves out thermal and zero-point expansion.", "The magnetic order is undecided, since the lowest states are too close to rank with confidence."]}, "run_times": {"this_property": ["HSE06 single point with band energies (56 atoms, 16 k-points, bands at 4 k-points, spin-polarised): 1.7 min on 16 vCPUs (Intel Xeon)."]}}